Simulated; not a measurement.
{"formula": "Hf2Zr4In3N3", "space_group": "C2/c", "property": "relaxed structure and formation energy", "method": {"name": "r²SCAN", "program": "dft", "known_error": "On compounds other than oxides and halides in our tests, it missed measured formation enthalpies by 0.06 eV per atom and volumes by 1.6% on average. Its competing phases and elements may have used any of our builds. Put on one zero, their energies agreed within 0.13 meV per atom in nine of ten, but about one magnetic run in fifty ended in another state."}, "notes": ["A learned potential took the relaxation's first steps, and DFT finished it. No distortion of lower symmetry was looked for, except any that an order of spins or orbitals brings, so the crystal may be unstable against one.", "The values with spin–orbit coupling rest on a further run, with no atom moved. All the others leave it out.", "The hull is built from a list of measured and predicted phases of these elements, in the same method. Most of those were relaxed by a learned potential and then loosely by DFT, which in a few left the potential's cell as it was.", "In our tests the cohesive energies of 22 transition metals missed by 0.4 eV per atom on average, and a compound carries its elements' errors in proportion.", "The states at the Fermi level are averaged over about 0.1 eV.", "A label such as Zr1 counts that element's sites, in the structure's order.", "Our list of phases has no other structure of this formula, so none was compared."], "structure": {"cell": {"a": 9.818, "b": 5.668, "c": 15.217, "beta": 102.42}, "sites": [["Hf", "8f", 0.057, 0.0843, 0.9175], ["Zr", "8f", 0.1117, 0.419, 0.0849], ["Zr", "8f", 0.2206, 0.4155, 0.4151], ["In", "4e", 0, 0.5893, 0.25], ["In", "8f", 0.1635, 0.0807, 0.2493], ["N", "4c", 0.25, 0.25, 0], ["N", "8f", 0.081, 0.2434, 0.5]], "relaxed_in": "r²SCAN", "before_relaxation": {"source": "a calculated one from the Open Quantum Materials Database", "space_group": "C2/c", "cell": {"a": 9.84, "b": 5.683, "c": 15.262, "beta": 102.41}, "sites": [["Hf", "8f", 0.0573, 0.0845, 0.9179], ["Zr", "8f", 0.1118, 0.4194, 0.085], ["Zr", "8f", 0.2203, 0.4154, 0.4149], ["In", "4e", 0, 0.5897, 0.25], ["In", "8f", 0.1636, 0.0812, 0.2492], ["N", "4c", 0.25, 0.25, 0], ["N", "8f", 0.0806, 0.242, 0.5]]}}, "values": {"formation_energy_eV_per_atom": -1.197, "energy_above_hull_meV_per_atom": 0, "cohesive_energy_eV_per_atom": 5.95, "band_gap_eV": 0.0, "states_at_fermi_level_per_eV_per_atom": 0.38, "unenhanced_sommerfeld_coefficient_mJ_per_K2_per_mol_of_atoms": 0.91, "density_g_per_cm3": 8.9, "volume_Å3_per_atom": 17.23, "magnetic_order": "none", "formation_energy_with_spin_orbit_eV_per_atom": -1.199, "band_gap_with_spin_orbit_eV": 0.0, "states_at_fermi_level_with_spin_orbit_per_eV_per_atom": 0.38, "dimensions_of_bonding": 3, "is_polar": false, "nearest_neighbours_Å": {"Hf–N": 2.23, "Zr–N": 2.28, "Hf–In": 3.1}, "neighbours": {"Hf": "3 N (2 at 2.23 and 1 at 2.24 Å), 3 In (1 at 3.10 and 2 at 3.11 Å), 1 Hf at 3.11 Å and 8 Zr (2 at 3.13, 4 at 3.26 and 2 at 3.30 Å)", "Zr1 and Zr2": "3 N at 2.28 to 2.29 Å, 3 In at 3.10 to 3.11 Å, 4 Hf at 3.13 to 3.30 Å and 5 Zr at 3.14 to 3.29 Å", "In1 and In2": "2 Hf at 3.10 to 3.11 Å, 4 Zr at 3.10 to 3.11 Å and 6 In at 3.22 to 3.30 Å [anticuboctahedron]", "N1": "2 Hf at 2.24 Å and 4 Zr at 2.28 Å [NHf₂Zr₄ octahedron]", "N2": "2 Hf at 2.23 Å and 4 Zr (2 at 2.28 and 2 at 2.29 Å) [NHf₂Zr₄ octahedron, angles 87 to 94°]"}, "lowest_mixture_of_other_formulas": [{"formula": "HfZrN2", "space_group": "P6_3/mmc", "share_of_atoms": 0.417, "formation_energy_eV_per_atom": -1.97, "structure_is_from": "Alexandria"}, {"formula": "ZrIn", "space_group": "P4/mmm", "share_of_atoms": 0.375, "formation_energy_eV_per_atom": -0.434, "structure_is_from": "the Materials Project"}, {"formula": "Hf3N2", "space_group": "R-3m", "share_of_atoms": 0.104, "formation_energy_eV_per_atom": -1.608, "structure_is_from": "the Materials Project"}, {"formula": "Zr2In3", "space_group": "P4/m", "share_of_atoms": 0.104, "formation_energy_eV_per_atom": -0.42, "structure_is_from": "Alexandria"}], "energy_above_that_mixture_meV_per_atom": -2}, "notes_on_the_results": {"notes": ["Through its 3 N, Hf shares edges with 1 Hf and 2 Zr, and corners with 1 Hf (Hf–N–Hf 180°) and 8 Zr. Through its 3 N, each Zr shares edges with 1 Hf and 2 Zr, and corners with 4 Hf and 5 Zr (Zr–N–Zr 91 to 180°). That count leaves out In.", "The formation energy is relative to hcp Hf, ω-Zr (lower in r²SCAN than its usual form), tetragonal In and N₂ molecules.", "No lower state came from starting with parallel or opposed spins."]}, "run_times": {"relaxation_and_ground_state": ["The learned potential PET-MAD, first guess at the structure, which DFT may not use (24 atoms): 13 s on 4 vCPUs (AMD EPYC).", "r²SCAN single point (24 atoms, 24 k-points, spin-polarised): 41 s on 4 vCPUs (Intel Xeon).", "r²SCAN single point, 12 runs: from 9 s (24 atoms, 96 k-points, light settings) to 90 s (24 atoms, 100 k-points, spin-polarised, light settings) on 16 vCPUs, summing to 8.2 min.", "r²SCAN relaxation, 2 runs (24 atoms): 45 s (98 k-points, 5 steps) and 77 s (225 k-points, 4 steps) on 16 vCPUs (Intel Xeon).", "r²SCAN single point with band energies (24 atoms, 120 k-points, bands at 164 k-points): 63 s on 16 vCPUs (Intel Xeon).", "r²SCAN single point with density of states (24 atoms, 50 k-points, 400-point k-mesh for the density of states): 51 s on 16 vCPUs (Intel Xeon).", "r²SCAN+SOC single point with density of states (24 atoms, 50 k-points, 400-point k-mesh for the density of states): 2.5 min on 16 vCPUs (Intel Xeon).", "Together these used 3.9 vCPU-hours."]}}